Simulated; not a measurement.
{"formula": "MgTi3V5O16", "space_group": "P1", "property": "orbital make-up of the electronic states", "method": {"name": "r²SCAN+U (U = 1.4 eV on Ti and 1 eV on V), with Löwdin's projections of the states", "program": "our DFT code", "known_error": "In our tests on eleven compounds of Cr to Ni, VASP's U, which acts on other orbitals than our DFT code's, gave the d states 1 to 9 points more of the valence edge, in one made the lowest empty state another band's, and moved the d states' centre up by up to 0.4 eV and the anion's p down by up to 0.6 in the five where those were compared, while another choice of orbitals often changes a share by 10 to 60% of itself."}, "notes": ["Our DFT code projects the states on free atoms' orbitals, made orthogonal by Löwdin's method, and our own script averages over energy, so counts and shares are approximate.", "A shell's centre is the mean energy of the middle 80% of its filled states, over all its element's atoms, and its marks are the means around their 10% and 90% points. Its count includes its share of the bonds, so a formally empty shell has one too.", "What a shell has below the lowest energy that is counted, as in the 2s bands of N, O and F, is left out, so its count can be short.", "Energies are from the valence-band top, and states are counted down to −12 eV. A shell may have gaps between its marks, so its centre is a mean and needn't be a level. Weight in a distant band can pull a mark far out, and the centre too.", "The U lowers the filled states of the shell that it acts on and raises the empty ones, so these figures depend on its size.", "The shares of the highest filled and the lowest empty state are means over any states that are degenerate with them. Those within 0.3 eV can differ, since a flatter band nearby can outweigh that state.", "The rest of the states lies in shells that aren't named, such as most elements' outer s, or in no orbital, as between the atoms. Most metals' empty p shells aren't projected on, so their neighbours' counts and shares take in part of that weight.", "The remaining notes are on the crystal's structure and ground state.", "In our tests on oxides, the gap in r²SCAN with a U missed measured ones by 0.5 eV on average, and was about as often too wide as too narrow.", "r²SCAN+U can choose the wrong magnetic order, or give one to a crystal that really has none."], "caution": "The crystal's structure or ground state is in some doubt; see the notes after the results.", "structure": {"cell": {"a": 5.813, "b": 5.831, "c": 9.103, "alpha": 87.28, "beta": 86.78, "gamma": 61.32}, "sites": [["Mg", "1a", 0.002, -0.0009, -0.0014], ["Ti", "1a", 0.0241, 0.0286, 0.6836], ["Ti", "1a", 0.3781, 0.8358, 0.2385], ["Ti", "1a", 0.8442, 0.3388, 0.255], ["V", "1a", 0.035, 0.5224, 0.7454], ["V", "1a", 0.342, 0.3464, 0.2359], ["V", "1a", 0.518, 0.0344, 0.7467], ["V", "1a", 0.5283, 0.5228, 0.9612], ["V", "1a", 0.8347, 0.8321, 0.4594], ["O", "1a", 0.0062, 0.0002, 0.355], ["O", "1a", 0.1468, 0.7058, 0.6006], ["O", "1a", 0.1695, 0.1639, 0.1295], ["O", "1a", 0.208, 0.2092, 0.6268], ["O", "1a", 0.2289, 0.6647, 0.1026], ["O", "1a", 0.3468, 0.8772, 0.842], ["O", "1a", 0.3617, 0.3692, 0.8389], ["O", "1a", 0.5071, 0.5141, 0.3482], ["O", "1a", 0.5228, 0.0039, 0.3443], ["O", "1a", 0.6676, 0.6601, 0.1091], ["O", "1a", 0.674, 0.2218, 0.11], ["O", "1a", 0.7058, 0.1481, 0.6008], ["O", "1a", 0.7135, 0.7173, 0.6147], ["O", "1a", 0.8682, 0.873, 0.8391], ["O", "1a", 0.8679, 0.3514, 0.8413], ["O", "1a", 0.9968, 0.5205, 0.3441]], "relaxed_in": "r²SCAN+U (U = 1.4 eV on Ti and 1 eV on V)", "starting_structure": "a calculated one from the Alexandria database"}, "values": {"filled_shells": {"Ti 3d": {"electrons_per_atom": 1.9, "centre_eV": -4.89, "lower_mark_eV": -6.4, "upper_mark_eV": -2.8}, "V 3d": {"electrons_per_atom": 3.0, "centre_eV": -3.47, "lower_mark_eV": -6.3, "upper_mark_eV": -0.3}, "O 2p": {"electrons_per_atom": 4.9, "centre_eV": -4.32, "lower_mark_eV": -6.2, "upper_mark_eV": -2.5}}, "shares_within_0.3_eV_of_the_valence_band_top_percent": {"V 3d": 72, "O 2p": 23, "Ti 3d": 3, "the rest": 2}, "shares_within_0.3_eV_of_the_conduction_band_bottom_percent": {"V 3d": 78, "O 2p": 13, "Ti 3d": 7, "the rest": 2}, "shares_of_the_highest_filled_state_percent": {"V 3d": 69, "O 2p": 26, "Ti 3d": 4, "the rest": 1}, "shares_of_the_lowest_empty_state_percent": {"V 3d": 77, "O 2p": 11, "Ti 3d": 11, "the rest": 2}, "other_spins_edge_below_the_valence_band_top_eV": 1.99, "other_spins_edge_above_the_conduction_band_bottom_eV": 0.71, "top_and_bottom_have_opposite_spins": false}, "ground_state": {"method": "r²SCAN+U", "program": "our DFT code", "energy_above_hull_meV_per_atom": 106, "magnetic_order": "ferromagnetic"}, "notes_on_the_results": {"notes": ["The remaining notes are on the crystal's structure and ground state.", "The electrons with a U may settle in several states, and this is the lowest that a search found in this cell."]}, "run_times": {"this_property": ["Our DFT code, r²SCAN+U single point with density of states (25 atoms, 144 k-points, 726-point k-mesh for the density of states, spin-polarised): 12 min on 16 vCPUs (Intel Xeon)."]}}